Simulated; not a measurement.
{"formula": "Nb2VSn", "space_group": "P4_2/mmc", "property": "magnetic ground state among collinear orders", "method": {"name": "r²SCAN", "program": "dft", "known_error": "On metals of V to Ni other than oxides and halides in our tests, it told rightly whether a magnet has a net moment or is an antiferromagnet in 82 of 96, made strong magnets' net moments 14% too large on average, and gave moments to 13 of 22 that have no magnetic order. Its competing phases and elements may have used any of our builds. Put on one zero, their energies agreed within 0.13 meV per atom in nine of ten, but about one magnetic run in fifty ended in another state."}, "notes": ["The moments are spins alone, and a site's is that within a sphere whose radius is about 0.4 of its atom's shortest bond.", "The values with spin–orbit coupling rest on a further run, with no atom moved and the spins started along c. All the others leave it out.", "Plain r²SCAN's moments in the antiferromagnetic metals that we tested were about right where the measured ones are large, but 1 to 2 μB too high where those are about 2 μB or less. Plain r²SCAN also gives moments, small or large, to many metals that have no magnetic order."], "caution": "Some of these results are doubtful; see the notes after them.", "values": {"magnetic_order": "antiferromagnetic", "kind_of_order_is_decided_in_this_method": true, "net_moment_μB_per_formula_unit": 0.0, "site_moments_μB": {"V": [1.64, -1.64]}, "with_spin_orbit": {"sizes_of_spin_moments_μB": {"V": 1.63}}, "without_it_on_the_same_k_points": {"sizes_of_spin_moments_μB": {"V": 1.63}}, "list_of_orders": [{"order": "the ground state's order (spins opposed in all of the V–V pairs at 2.62 Å, all at 5.20 Å and none at 5.24 Å)", "energy_meV_per_magnetic_atom": -53}, {"order": "spins opposed in all of the V–V pairs at 2.62 Å, 3/4 at 5.20 Å and none at 5.24 Å", "energy_meV_per_magnetic_atom": -49}, {"order": "spins opposed in all of the V–V pairs at 2.62 Å, half at 5.20 Å and none at 5.24 Å", "energy_meV_per_magnetic_atom": -39}, {"order": "spins opposed in all of the V–V pairs at 2.62 Å, none at 5.20 Å and none at 5.24 Å", "energy_meV_per_magnetic_atom": -28}, {"order": "parallel spins (1.1 μB on V)", "energy_meV_per_magnetic_atom": 0}]}, "structure": {"cell": {"a": 5.23, "c": 5.22}, "sites": [["Nb", "4j", 0.2475, 0, 0], ["V", "2f", 0.5, 0.5, 0.25], ["Sn", "2c", 0, 0.5, 0]], "relaxed_in": "r²SCAN", "starting_structure": "a calculated one from the Open Quantum Materials Database"}, "ground_state": {"method": "r²SCAN", "program": "dft", "energy_above_hull_meV_per_atom": 44}, "notes_on_the_results": {"notes": ["By their coarse meshes of k-points, the list's energies can be several meV off.", "Spins are opposed in all of the V–V pairs at 2.61 Å. The spins form alternating (112) layers, 2.1 Å apart.", "This is the lowest state found from 13 collinear starts. The list's distances and energies, per V, are from rougher runs with fewer k-points, on the structure relaxed from parallel spins. With the two compared states relaxed and with the full k-points, this state lies 65 meV per V below parallel spins. The list leaves out further states, from +0.2 up."]}}